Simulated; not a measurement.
{"reaction": "CF → C + F", "what": "Loss of F from carbon monofluoride as a radical, in the gas", "about": "Each species is calculated as one uncharged molecule in vacuum, in its lowest form found, whatever its form in a real solid, liquid or vapour. Molecules are chosen to fill series, and some have never been made.", "series": ["Loss of F from MF as a radical, in the gas", "Loss of X from CX as a radical, in the gas", "Loss of F from CFₙ as a radical, in the gas"], "method": {"program": "The DFT code, in Gaussian basis sets, with all electrons and scalar relativity (X2C).", "structures": "Shapes, conformers and spins were searched with the learned potential OrbMol-v2. The lowest few of each spin were then relaxed in PBE0-D3(BJ), which also gave the harmonic vibrations. That used x2c-TZVPPall on C and H, and the energies' basis on other atoms.", "energies": "Single points on those structures, each with a search for lower electronic states, in x2c-TZVPPall (quadruple zeta from K on) with added diffuse functions, and with no counterpoise correction. Open shells are unrestricted, and so is a singlet where that lowers it. Each species has the spin that is lowest in ωB97M-V, which is the main method. ωB97M(2) is a double hybrid.", "CCSD(T)": "On restricted Hartree–Fock orbitals, in x2c-TZVPPall, plus MP2's change on going to x2c-QZVPPall with added diffuse functions. Hf to Hg instead have cc-pwCVTZ-PP and cc-pwCVQZ-PP, with core potentials. The valence is correlated, with any shells just under it, and the rest is frozen. It isn't extrapolated to a complete basis.", "thermal_terms": "An ideal gas at 1 bar, of rigid rotors with PBE0-D3(BJ)'s unscaled harmonic vibrations. The entropy of modes under about 100 cm⁻¹ is damped by Grimme's formula. Only one conformer counts, so entropies and free energies of floppy molecules are rough. All the methods share these terms, and the spin–orbit shift.", "charges_and_bond_orders": "Intrinsic charges and spin populations come from the DFT code's own form of intrinsic atomic orbitals, and bond orders are Wiberg–Mayer indices in similar orbitals.", "spin_orbit_coupling": "Only degenerate radicals' first-order lowering is counted, from their PBE0 orbitals, or for a free atom from the DFT code's built-in PBE atom."}, "check_against_measurements": "On 36 measured main-group bond enthalpies (nearly all to H, halogens or alkyls, and none of them to Ga or In), ωB97M-V is off by a mean of 10 kJ/mol (3.1%), and passes the marks that were set beforehand. Its changes between like molecules are 18% off, and 40 of the 40 clear ones have the right sign. The other methods' mean errors are PBE0-D3(BJ) 4.7% on 39, r²SCAN-D4 5.4% on 39, ωB97M(2) 3.3%, CCSD(T) 3.3% on 38. Cases that the two ωB97M functionals were probably fitted to don't count for those.", "check_of_the_search": "Of 139 random reactions that were searched again, with 2.5 times the effort and other random starts, 0 of 263 species and 2 of 32 saddles came out over 4 kJ/mol lower. The largest fall in a barrier was 41 kJ/mol (13%). The reaction enthalpies moved by a mean of 0.1 kJ/mol (0.04%). That leaves out 1 whose repeat hadn't ended.", "products_less_reactants": {"enthalpy_at_298_K_kJ_per_mol": {"ωB97M-V": 556.7, "PBE0-D3(BJ)": 557.4, "r²SCAN-D4": 556.9, "ωB97M(2)": 545.3, "CCSD(T)": 539.5}, "agreement": "The 5 values agree on its sign. They span 18 kJ/mol, or 3% of ωB97M-V's.", "its_parts_kJ_per_mol": {"ωB97M-V electronic energy": 562.3, "spin–orbit shift": -1.6, "PBE0-D3(BJ) zero-point energy": -8.0, "heating to 298 K": 4.0}, "PBE0-D3(BJ)_entropy_at_298_K_J_per_mol_K": 104, "ωB97M-V_Gibbs_energy_at_1_bar_kJ_per_mol": {"298 K": 526, "500 K": 504, "700 K": 482}, "D3(BJ)_dispersion's_part_of_PBE0's_value_kJ_per_mol": 0.7}, "the_broken_bond_in_PBE0-D3(BJ)": {"ligand": "F", "distances_Å": {"C–F": 1.269}, "bond_order": 1.35, "relaxed_force_constant_N_per_m": 769, "ligand's_intrinsic_charge_e": -0.14, "ligand's_Bader_charge_e": -0.68, "electronic_energy_to_part_the_unrelaxed_fragments_kJ_per_mol": 562, "their_relaxation_afterwards_kJ_per_mol": {"the rest": 0, "the ligand": 0}}, "ceilings_on_the_rate": {"method": "A rough ceiling, as no path was searched: the equilibrium constant, times the rate at which the two products would rejoin if every collision of hard spheres 5 Å across did so, and at most kT/h. A barrier to rejoining, a change of spin or the need to line up makes the real rate lower, perhaps by powers of ten. It's the forward rate alone, in the high-pressure limit, so a small molecule at a reactor's pressure can be far slower, and a surface far faster. The rates aren't checked against measurements, and an error of 10 kJ/mol changes one 8-fold at 300 °C. The methods share their entropies, whose error can be tenfold too, and isn't in the spread.", "200 °C": {"log10_of_the_rate_per_s": {"ωB97M-V": -45.8, "PBE0-D3(BJ)": -45.9, "r²SCAN-D4": -45.8, "ωB97M(2)": -44.6, "CCSD(T)": -43.9}, "spread_across_methods_in_powers_of_ten": 2.0, "in_ωB97M-V": {"set_by": "the products' parting", "ΔH_kJ_per_mol": 559, "log10_of_the_prefactor_of_exp(−ΔH/RT)_per_s": 15.9}}, "300 °C": {"log10_of_the_rate_per_s": {"ωB97M-V": -35.1, "PBE0-D3(BJ)": -35.2, "r²SCAN-D4": -35.1, "ωB97M(2)": -34.0, "CCSD(T)": -33.5}, "spread_across_methods_in_powers_of_ten": 1.6, "in_ωB97M-V": {"set_by": "the products' parting", "ΔH_kJ_per_mol": 560, "log10_of_the_prefactor_of_exp(−ΔH/RT)_per_s": 15.9}}, "400 °C": {"log10_of_the_rate_per_s": {"ωB97M-V": -27.5, "PBE0-D3(BJ)": -27.6, "r²SCAN-D4": -27.5, "ωB97M(2)": -26.7, "CCSD(T)": -26.2}, "spread_across_methods_in_powers_of_ten": 1.4, "in_ωB97M-V": {"set_by": "the products' parting", "ΔH_kJ_per_mol": 561, "log10_of_the_prefactor_of_exp(−ΔH/RT)_per_s": 16.0}}}, "species": [{"species": "CF", "name": "carbon monofluoride", "formula": "CF", "spin": "doublet", "⟨S²⟩_in_ωB97M-V": 0.752, "spins_tried": ["doublet", "quartet"], "starts_relaxed": {"by the learned potential": 18, "by DFT, until clearly higher": 2}, "in_PBE0-D3(BJ)": {"bonds_to_the_centre": [{"ligand": "F", "count": 1, "distances_Å": {"C–F": 1.269}, "bond_order": 1.35, "relaxed_force_constant_N_per_m": 769, "ligand's_intrinsic_charge_e": -0.14}], "centre's_charge_e": {"intrinsic": 0.14, "Bader": 0.68}, "centre's_intrinsic_spin_population": 0.92, "dipole_moment_D": 0.8, "highest_filled_level_eV": -6.26, "orbital_gap_eV": 3.47, "zero_point_energy_kJ_per_mol": 8.0, "entropy_at_298_K_J_per_mol_K": 213, "strongest_harmonic_infrared_bands_[cm⁻¹,km/mol]": [[1331, 198]], "atoms_Å": "C 0.000 0.000 0.000; F 0.878 -0.253 -0.881"}}, {"species": "C", "name": "carbon atom", "formula": "C", "spin": "triplet", "⟨S²⟩_in_ωB97M-V": 2.002, "spins_tried": ["singlet", "triplet"], "electronic_energies_of_other_low_spins_over_this_one_kJ_per_mol": {"broken-symmetry singlet (a mixture of spins, with ⟨S²⟩ = 1.00 in ωB97M-V)": {"ωB97M-V": 63.8, "PBE0-D3(BJ)": 39.5, "r²SCAN-D4": 50.2, "ωB97M(2)": 69.1}}, "in_PBE0-D3(BJ)": {"centre's_intrinsic_spin_population": 2.0, "dipole_moment_D": 0.0, "highest_filled_level_eV": -7.64, "orbital_gap_eV": 3.62, "zero_point_energy_kJ_per_mol": 0.0, "entropy_at_298_K_J_per_mol_K": 158, "atoms_Å": "C 0.000 0.000 0.000"}}, {"species": "F", "name": "fluorine atom", "formula": "F", "smiles": "[F]", "spin": "doublet", "⟨S²⟩_in_ωB97M-V": 0.752}], "run_times": ["search over shapes, conformers and spins, with the learned potential OrbMol-v2 (2 atoms): 15 s on 4 vCPUs (AMD EPYC).", "PBE0-D3(BJ) relaxations and vibrations, in the DFT code, 3 runs (1 to 2 atoms): 4 to 8 s each on 4 vCPUs (AMD EPYC).", "single points in four functionals, with PBE0's charges and bond orders, in the DFT code, 4 runs (1 to 2 atoms): 3 to 11 s each on 4 vCPUs (AMD EPYC).", "CCSD(T) in a triple-zeta basis, and MP2 in a quadruple-zeta one, in the DFT code, 3 runs (1 to 2 atoms): 4 to 5 s each on 4 vCPUs (AMD EPYC).", "PBE0-D3(BJ) single points of the two unrelaxed fragments, in the DFT code (1 atoms): 4 s on 4 vCPUs (AMD EPYC)."]}